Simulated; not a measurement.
{"formula": "YTi2Ge2", "space_group": "I4/mmm", "property": "altermagnetism and spin splitting", "method": {"name": "r²SCAN", "program": "dft", "known_error": "Its classing of a given order agreed with a second analysis for all 137 antiferromagnets in our tests, so it is as sure as the calculated order and structure."}, "notes": ["The remaining notes are on the crystal's structure and ground state.", "r²SCAN can give a metal moments that are too large, or that the real one lacks, and can choose the wrong order."], "structure": {"cell": {"a": 4.058, "c": 11.721}, "sites": [["Y", "2a", 0, 0, 0], ["Ti", "4d", 0, 0.5, 0.25], ["Ge", "4e", 0, 0, 0.3932]], "relaxed_in": "r²SCAN", "starting_structure": "a calculated one from the Open Quantum Materials Database"}, "values": {"is_altermagnet": false, "largest_spin_moment_within_a_sphere_μB": 0.72}, "ground_state": {"method": "r²SCAN", "program": "dft", "energy_above_hull_meV_per_atom": 70, "magnetic_order": "antiferromagnetic"}, "notes_on_the_results": {"notes": ["In the calculated order, spins are parallel out to 5.74 Å, and opposed in all of the Ti–Ti pairs at 5.86 Å and in none at 6.42 Å. The real crystal's pattern can be another.", "It isn't an altermagnet, since a translation takes one spin's atoms to the other's, which makes the two spins' bands the same at every k-point. None of the orders that were searched is one."]}}